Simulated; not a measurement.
{"material": "amorphous Si₈₀Al₂₀ oxynitride with 80% N", "nominal_atomic_percent": {"Al": 8.48, "N": 46.06, "O": 11.52, "Si": 33.94}, "how_its_cells_were_made": "The learned potential PET-MAD-S 1.6 cooled 6 melts of about 99 atoms (starting temperature 3900 to 4200 K) at 87 to 92 K/ps, with its pressure corrected to DFT's, to 45% of their starting temperature, and then to 300 K in a few ps. VASP, in r²SCAN+rVV10 without spin, then relaxed each glass's atoms and volume at 0 K. Springs kept the hot anions from pairing. So fast a quench leaves more disorder than a real glass has, and the composition may really crystallise or unmix.", "cell": "Number 1 of 6. One cell's values scatter about the glass's.", "atoms_in_the_cell": {"Al": 8, "N": 46, "O": 11, "Si": 34}, "structure": {"method": "A learned potential's quench, last relaxed in r²SCAN+rVV10 by our DFT code.", "cubic_cell_side_angstrom": 10.363, "positions_angstrom": {"Al": [[7.73, 0.49, 0.33], [4.56, 2.76, 8.17], [3.51, 0.46, 5.08], [1.72, 6.33, 10.21], [10.14, 5.08, 6.33], [1.57, 9.52, 2.95], [0.41, 1.37, 9.46], [1.29, 8.1, 5.19]], "N": [[2.51, 5.21, 1.18], [10.3, 7.29, 0.27], [2.37, 1.87, 5.4], [10.06, 9.95, 9.33], [3.66, 2.53, 1.38], [0.41, 3.27, 9.85], [1.83, 5.51, 8.48], [1.48, 3.5, 3.17], [3.12, 7.47, 0.44], [9.6, 4.58, 4.68], [3.31, 7.58, 6.85], [8.27, 2.31, 10.19], [8.67, 7.29, 4.8], [5.45, 8.18, 5.31], [3.55, 0.23, 6.98], [7.4, 2.23, 4.35], [0.88, 0.97, 7.6], [3.67, 10.12, 0.99], [9.28, 3.09, 2.21], [3.42, 6.78, 3.48], [7.21, 10.22, 9.02], [8.95, 6.22, 7.2], [2.86, 9.19, 4.36], [8.68, 1.22, 6.68], [8.04, 9.84, 4.22], [7.76, 8.81, 6.78], [6.15, 8.66, 0.5], [5.41, 6.14, 1.77], [1.86, 0.93, 2.81], [0.26, 8.59, 3.68], [2.78, 2.82, 8.16], [2.21, 9.13, 8.87], [3.51, 5.06, 6.04], [6.38, 0.4, 6.19], [5.55, 3.06, 6.6], [6.15, 0.9, 1.3], [0.24, 8.63, 6.69], [5.5, 5.18, 4.56], [5.12, 8.52, 8.2], [7.54, 4.93, 3.15], [0.31, 3.52, 7.11], [5.55, 2.89, 9.71], [5.37, 8.73, 2.79], [5.92, 5.96, 7.18], [8.11, 7.4, 2.23], [10.2, 1.65, 4.79]], "O": [[1.76, 1.11, 0.07], [8.94, 9.83, 1.22], [7.31, 7.21, 9.1], [4.84, 1.31, 4.34], [1.19, 6.28, 5.87], [1.25, 9.24, 1.14], [8.82, 5.04, 0.46], [7.55, 4.46, 8.56], [3.93, 4.27, 3.15], [6.18, 3.38, 2.09], [10.02, 5.74, 2.61]], "Si": [[8.95, 8.5, 3.57], [1.38, 1.96, 4.06], [2.76, 3.83, 2.07], [7.48, 6.01, 8.0], [3.54, 9.09, 7.79], [2.63, 9.04, 0.17], [5.32, 2.34, 1.03], [5.28, 9.81, 1.44], [1.36, 3.82, 8.48], [10.09, 9.01, 0.38], [2.44, 1.53, 7.06], [7.61, 0.09, 7.4], [10.3, 4.13, 3.21], [5.08, 7.45, 6.85], [0.7, 9.58, 8.02], [9.41, 3.48, 0.48], [9.24, 6.42, 1.24], [7.14, 3.18, 9.36], [5.87, 4.95, 2.92], [4.27, 8.24, 4.02], [5.28, 4.71, 6.17], [5.98, 1.84, 5.36], [2.69, 1.14, 1.35], [8.7, 5.84, 3.95], [6.37, 7.61, 1.83], [6.49, 8.66, 9.21], [7.74, 3.24, 3.02], [6.81, 9.28, 5.4], [3.63, 6.44, 1.69], [3.79, 5.38, 4.39], [9.08, 7.77, 6.47], [10.22, 1.96, 6.55], [8.57, 1.05, 4.87], [2.45, 6.09, 6.97]]}}, "density": {"method": "The volume that VASP's r²SCAN+rVV10 gave after the learned potential's quench.", "known_error": "It was 4% from the measured density (root mean square) in 45 oxide glasses and dense films.", "g_per_cm3": 2.97}, "thermal_conductivity": {"method": "Calculated by the harmonic theory of Allen and Feldman, in r²SCAN+rVV10 without spin, by our plane-wave PAW DFT code. That relaxed the cell's atoms again at its volume, to 0.003 eV/Å, and found its force constants by perturbation theory, at 500 eV and Γ. They were interpolated to 4×4×4 wavevectors, with the long-ranged forces of the Born charges. A mode's diffusivity sums its couplings to the others by the heat flux, and we gave that sum's delta function a Gaussian's standard deviation of 1.8 meV, which is four spacings of the lower half of the modes. The modes have Bose–Einstein statistics, and the structure is frozen at every temperature. Anharmonicity, the long free paths of sound waves, any electrons' heat and a film's interfaces are left out.", "known_error": "It usually reads low, and it failed its check on films. For about 55 bulk oxide glasses at room temperature, it gave a median 0.8 of the measured value, and 0.65 to 1.1 for eight in ten. About a quarter of those were measured as diffusivities, which we multiplied by our own heat capacities. For 19 oxide and nitride films the median was 0.8 too, but that range was 0.5 to 1.6, and it predicted the changes between one laboratory's films no better than assuming none. In–Zn and In–Ga–Zn oxides read 0.45 to 0.75, and no oxide of Hf or Zr could be checked. Other temperatures are nearly unchecked, and the cold values can be much lower still, as Si₃N₄'s was at 100 K.", "cautions": ["Some of these results are doubtful; see the notes after them."], "at_300_k_w_per_m_k": 1.36, "along_x_y_and_z_at_300_k_w_per_m_k": [1.38, 1.45, 1.25], "by_temperature_w_per_m_k": {"100 K": 0.496, "150 K": 0.805, "200 K": 1.04, "250 K": 1.22, "300 K": 1.36, "400 K": 1.54, "500 K": 1.65, "600 K": 1.72}, "notes_on_the_results": {"cautions": ["In this cell, halving or doubling the Gaussian changes the value at 100 K by 14%."]}}, "dielectric_response": {"method": "Perturbation theory in r²SCAN+rVV10 by our DFT code, on a shifted 2×2×2 mesh, with the ions' part from the harmonic modes at Γ. One soft mode can dominate that part in a cell.", "known_error": "These weren't themselves checked against measurements. In 356 oxide cells both constants were a median 2% above those of a method in VASP, whose static constant erred by about 25% against measured oxides. That one was 1.6 to 1.8 times too high for five of nine films with much La or Zr, and only 0.4 to 0.6 of the four highest measured constants, those of Nb₂O₅, SrTa₂O₆, LaLuO₃ and a bismuth borate.", "electronic_dielectric_constant": 3.82, "static_dielectric_constant": 8.11, "mean_born_charges_e": {"Al": 2.83, "N": -2.39, "O": -2.07, "Si": 3.24}}, "run_times": ["r²SCAN+rVV10 relaxation, perturbation theory with a field and Allen–Feldman sums in our DFT code (99 atoms): 343 s on 16 vCPUs (AMD EPYC)."]}